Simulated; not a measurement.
{"formula": "SrZn2P2", "space_group": "P-3m1", "property": "shifts of the vibrations at Γ with pressure", "method": {"name": "harmonic modes at Γ, from force constants by perturbation theory in r²SCAN, in cells with 2% less and more volume, with the shape and atoms relaxed", "program": "The DFT code, with our own scripts for the modes and their slopes", "known_error": "In our tests on 14 insulators without moments, half of 62 measured slopes, all under 10 cm⁻¹ per GPa, were met within 0.4, and nine in ten within 1.1."}, "notes": ["A Grüneisen parameter is −d ln ν/d ln V, and a slope is that times the frequency over the bulk modulus, both at zero pressure and 0 K.", "In our tests, two codes' Grüneisen parameters differed by up to 0.15 for lines above 170 cm⁻¹, and mostly by up to 0.4 for those from 90 to 150, and none under 90 was compared. For a line near 90 cm⁻¹ that pressure softens fast, they were −5.9 and −4.4.", "Polar modes are taken at their transverse frequencies."], "values": {"highest_mode_slope_cm-1_per_GPa": 5.0, "highest_mode_gruneisen_parameter": 1.15, "least_gruneisen_parameter_of_modes_from_50_cm-1": 0.8, "modes": [{"frequency_cm-1": 86, "symmetry": "Eg", "allowed_in": "Raman", "gruneisen_parameter": 0.8, "slope_cm-1_per_GPa": 0.9, "kinetic_energy_and_motion": "Zn 77%, P 23%"}, {"frequency_cm-1": 116, "symmetry": "Eu", "allowed_in": "infrared", "gruneisen_parameter": 2.0, "slope_cm-1_per_GPa": 3.3, "kinetic_energy_and_motion": "Sr 66%, Zn 33%"}, {"frequency_cm-1": 135, "symmetry": "A1g", "allowed_in": "Raman", "gruneisen_parameter": 1.4, "slope_cm-1_per_GPa": 2.6, "kinetic_energy_and_motion": "Zn 99%"}, {"frequency_cm-1": 171, "symmetry": "A2u", "allowed_in": "infrared", "gruneisen_parameter": 1.82, "slope_cm-1_per_GPa": 4.5, "kinetic_energy_and_motion": "Sr 68%, Zn 17%"}, {"frequency_cm-1": 222, "symmetry": "A2u", "allowed_in": "infrared", "gruneisen_parameter": 1.36, "slope_cm-1_per_GPa": 4.3, "kinetic_energy_and_motion": "P 64%, Zn 36%; stretches Zn–P"}, {"frequency_cm-1": 256, "symmetry": "Eu", "allowed_in": "infrared", "gruneisen_parameter": 1.91, "slope_cm-1_per_GPa": 7.0, "kinetic_energy_and_motion": "P 76%, Zn 21%; stretches Zn–P"}, {"frequency_cm-1": 267, "symmetry": "Eg", "allowed_in": "Raman", "gruneisen_parameter": 1.87, "slope_cm-1_per_GPa": 7.1, "kinetic_energy_and_motion": "P 77%, Zn 23%; stretches Zn–P"}, {"frequency_cm-1": 303, "symmetry": "A1g", "allowed_in": "Raman", "gruneisen_parameter": 1.15, "slope_cm-1_per_GPa": 5.0, "kinetic_energy_and_motion": "P 99%; stretches Zn–P"}], "bulk_modulus_GPa": 70, "percent_change_of_axes_for_1_percent_of_volume": {"a": 0.33, "c": 0.35}}, "structure": {"cell": {"a": 4.08, "c": 7.103}, "sites": [["Sr", "1a", 0, 0, 0], ["Zn", "2d", "1/3", "2/3", 0.3708], ["P", "2d", "1/3", "2/3", 0.7243]], "relaxed_in": "r²SCAN", "starting_structure": "a calculated one from the Materials Project"}, "ground_state": {"method": "r²SCAN", "program": "dft", "energy_above_hull_meV_per_atom": 0, "magnetic_order": "none"}, "notes_on_the_results": {"notes": ["A separate calculation of its harmonic spectrum, by frozen waves, found no imaginary mode at its own wavevectors.", "The remaining notes are on the crystal's structure and ground state.", "At its size, the gap in r²SCAN is typically 20 to 40% too narrow, by our tests, and can be under half the real one."]}, "run_times": {"this_property": ["r²SCAN relaxation in a fixed cell, 3 runs (5 atoms, 450 k-points): from 7 s (2 steps) to 14 s (4 steps) on 4 vCPUs (Intel Xeon), summing to 30 s.", "r²SCAN relaxation in a fixed cell, 2 runs (5 atoms, 450 k-points): 7 s (2 steps) and 7 s (1 step) on 4 vCPUs (AMD EPYC).", "r²SCAN DFPT Γ-point phonons with their ground state, 3 runs (5 atoms, 243 k-points): 6 to 15 s each on 16 vCPUs (AMD EPYC), summing to 33 s.", "Together these used 12 vCPU-minutes."]}}